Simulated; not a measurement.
{"material": "amorphous SiO₂/largely crystalline HfO₂ with an oxide layer of 75% Nb and 25% Te", "family": "dipole layers between amorphous silica and largely crystalline hafnia", "design": {"dopant": "Te", "codopant": "Nb", "share": 75}, "added_cations_1e14_per_cm2": {"Nb": 5.44, "Te": 1.81}, "method": "Learned potentials made this structure. NEP89 quenched the two films, and PET-MAD relaxed them, and then, with every mass set to 25 u, melted the middle of the stack at 5000 K, held it at 3200 K for 4.5 ps, cooled it to 1400 K in 9 ps and then to 100 K, and relaxed it. r²SCAN at 500 eV (PAW, Γ point, dipole correction) then relaxed it for up to 12 steps, towards 0.12 eV/Å. Atoms tagged 0 stayed where the potentials put them, and those tagged 2 moved as one body. The undoped stacks' and crystalline oxides' values were calculated beforehand in the DFT code, with the same PAW files. A threshold shift is the vacuum step of a blank, which is the same stack with a layer of HfO₂, less this stack's.", "check_against_measurements": "This method missed its check: for six elements, differences between mean shifts were 0.32 V off, where 0.25 was allowed and predicting no change gives 0.44. That supports a large change's direction, and not its size. The other quantities are unchecked. No measured shift was compared for Nb. No measured shift was compared for Te.", "limits": "There is no silicon channel, gate metal or fixed charge, and the layer was put at the interface by hand. The potentials have no explicit long-range electrostatics. PET-MAD's energies favour large dipoles more than r²SCAN's do, so it probably exaggerates differences between layers. The slab's free faces can set its gap. The melt's height is fixed by an assumed volume for each oxide, which the added thickness mostly repeats.", "note": "This is one small glass. Its step scatters from glass to glass by 0.6 to 1.2 V, depending on the layer, so only the mean of many is a prediction. A state's shares are as the DFT code divides it among the atoms, and another division would give other shares.", "zero_of_the_shifts": "The blank only adds HfO₂ to HfO₂, which should shift nothing, yet its vacuum step lies 0.26 ± 0.05 V from that of the stack with no layer, for an unknown cause. So the zero of these shifts is unsure by about that much, and those from the blank were mostly more negative than the measured ones.", "threshold_shift_of_all_cells_V": {"mean": -0.487, "standard_error": 0.064, "cells": 126, "mean_from_the_stack_with_no_layer": -0.21}, "r2SCAN": {"vacuum_step_hafnia_less_silica_eV": -1.399, "slab_gap_eV": 1.137, "highest_filled_state_shares": {"Si": 0.06, "O": 0.94, "Hf": 0.0, "Nb": 0.0, "Te": 0.0}, "lowest_empty_state_shares": {"Si": 0.02, "O": 0.39, "Hf": 0.01, "Nb": 0.2, "Te": 0.37}, "threshold_shift_V": -0.145, "largest_force_left_eV_per_angstrom": 0.093, "dopants": {"Nb": {"effective_coordination_number": 4.44, "oxygen_bond_angstrom": 1.909, "share_of_its_oxygens_on_Si": 0.12, "share_of_its_oxygens_on_Hf": 0.73}, "Te": {"effective_coordination_number": 3.37, "oxygen_bond_angstrom": 1.935, "share_of_its_oxygens_on_Si": 0.29, "share_of_its_oxygens_on_Hf": 0.29}}, "Si_O_Si_bridges": 44, "oxygens_on_one_Si": 8, "O_O_bonds": 0}, "structure_from_the_learned_potentials": {"cell_angstrom": [10.5, 10.5, 30.0], "elements": "Si O Si Si Si O O O O Si O O Si O O O O O Si O O Si O O Si Si O Si O Si O O O O Si O O Si O Si O O O Si Si O Si Si Si O Si O O O Si O O O O O O O O Si O O O O O Si O O Hf O Hf O O O O O O Hf O O O Hf Hf O Hf O O Hf Hf Hf O O Hf O Hf O O Hf Hf Hf O Hf O O O Hf O O Hf Hf Hf O O O O O O Hf O O Hf O O O O O O O O O O Hf O O Hf Hf O O O O O O O Nb O O Te O O Nb O O O O O O Nb Te Nb Nb O O O O O O Nb", "tags": "000010011100010000011100110110011101101110000110110000111001101111001000221212122212212122222111211121122122221122122121122111222221111112111111111111111111111111111111111", "positions_angstrom": [[8.664, 9.329, 6.335], [10.185, 8.838, 6.274], [7.684, 6.596, 6.188], [7.259, 2.282, 8.614], [7.951, 9.004, 11.636], [2.057, 10.131, 6.256], [5.978, 1.662, 7.821], [2.664, 5.71, 11.424], [6.521, 9.505, 12.246], [2.73, 2.337, 9.229], [9.453, 3.037, 5.342], [3.985, 9.291, 7.732], [4.941, 5.082, 6.362], [10.33, 0.1, 9.425], [10.035, 4.465, 7.591], [1.264, 8.725, 8.32], [8.048, 9.364, 7.855], [1.68, 3.224, 8.388], [7.469, 8.053, 8.655], [4.189, 0.168, 12.785], [3.668, 7.343, 9.732], [0.952, 2.389, 11.904], [6.226, 5.941, 5.845], [8.746, 0.332, 5.725], [5.226, 4.332, 9.266], [4.049, 6.416, 10.999], [8.416, 2.32, 7.499], [9.313, 0.856, 10.409], [4.081, 3.2, 9.453], [5.539, 1.998, 6.275], [4.389, 0.881, 6.004], [0.275, 6.35, 12.408], [0.176, 8.303, 10.696], [7.925, 1.403, 9.786], [3.386, 0.126, 7.046], [2.197, 2.157, 10.809], [0.507, 5.051, 10.016], [2.026, 5.938, 6.209], [8.841, 10.341, 11.572], [5.254, 10.238, 11.556], [6.715, 3.689, 9.21], [6.88, 1.986, 5.352], [7.811, 8.13, 5.587], [4.512, 8.522, 9.033], [0.859, 4.606, 8.505], [10.077, 2.082, 11.151], [1.117, 5.313, 11.489], [1.22, 8.806, 6.699], [1.418, 1.713, 14.974], [5.126, 5.271, 10.573], [9.922, 4.499, 5.962], [8.8, 5.603, 5.566], [1.813, 5.718, 7.81], [5.887, 7.891, 8.514], [10.418, 7.933, 12.229], [1.021, 3.945, 12.338], [5.352, 1.342, 11.015], [4.932, 5.23, 7.965], [3.539, 5.602, 5.743], [2.251, 9.949, 10.526], [1.114, 1.643, 13.332], [0.9, 5.006, 5.445], [4.947, 9.516, 10.21], [0.995, 9.433, 9.768], [7.793, 8.226, 10.225], [8.808, 8.017, 12.608], [4.967, 3.49, 6.051], [1.839, 7.519, 5.956], [0.746, 8.836, 13.304], [8.409, 1.913, 5.928], [7.998, 6.759, 7.803], [3.024, 1.074, 8.289], [6.236, 5.246, 23.132], [7.348, 3.496, 22.842], [9.09, 0.097, 16.549], [10.07, 10.494, 22.645], [0.605, 8.72, 21.027], [7.679, 1.747, 24.656], [0.653, 1.726, 21.003], [4.87, 1.744, 24.608], [10.068, 3.489, 22.64], [3.572, 10.493, 24.231], [3.095, 2.002, 17.688], [2.1, 10.493, 22.839], [7.35, 10.498, 22.843], [4.471, 6.92, 17.74], [0.985, 1.743, 23.121], [5.102, 7.332, 15.921], [0.986, 8.743, 23.124], [2.428, 8.744, 24.654], [2.427, 1.746, 24.647], [8.824, 3.494, 24.229], [0.986, 5.242, 23.122], [4.699, 3.283, 20.625], [3.449, 1.774, 20.717], [3.08, 6.67, 19.274], [6.237, 8.748, 23.131], [9.537, 9.922, 18.527], [7.612, 8.746, 18.674], [1.418, 10.434, 19.128], [4.82, 10.496, 22.648], [9.743, 7.124, 20.535], [9.728, 3.426, 17.114], [8.824, 10.496, 24.231], [7.681, 5.245, 24.658], [4.286, 3.49, 17.273], [10.122, 1.744, 24.601], [4.871, 5.245, 24.607], [2.099, 6.993, 22.84], [6.234, 1.747, 23.132], [8.168, 3.738, 13.57], [2.111, 0.255, 15.174], [3.573, 6.993, 24.232], [3.57, 3.493, 24.231], [10.099, 10.402, 20.526], [10.067, 6.992, 22.641], [4.87, 8.743, 24.604], [8.709, 5.328, 20.844], [2.427, 5.243, 24.653], [5.58, 2.811, 18.753], [7.777, 9.19, 16.749], [8.826, 6.994, 24.232], [7.68, 8.75, 24.658], [6.249, 2.012, 20.979], [9.683, 3.516, 20.527], [2.26, 3.077, 15.266], [4.819, 6.994, 22.648], [10.122, 5.242, 24.597], [4.819, 3.494, 22.649], [2.099, 3.495, 22.836], [10.122, 8.739, 24.6], [5.937, 5.015, 20.868], [8.561, 8.823, 20.592], [0.571, 7.305, 18.827], [8.721, 1.651, 20.398], [7.075, 5.49, 19.322], [0.766, 5.229, 20.651], [7.348, 6.997, 22.848], [2.081, 1.87, 19.377], [1.701, 5.101, 15.53], [0.326, 3.03, 18.867], [8.481, 6.89, 18.844], [0.701, 4.998, 17.432], [5.975, 7.554, 18.901], [6.666, 0.051, 19.031], [3.478, 8.314, 14.226], [0.068, 1.776, 15.994], [7.161, 1.763, 19.238], [3.145, 5.25, 17.042], [2.744, 8.469, 17.253], [8.456, 5.317, 14.557], [7.928, 4.144, 16.07], [0.276, 9.317, 16.357], [4.794, 6.666, 14.181], [6.472, 5.713, 14.22], [10.254, 4.444, 15.255], [5.529, 5.186, 17.951], [3.027, 3.97, 19.415], [5.536, 2.791, 15.914], [7.935, 1.082, 15.047], [1.138, 8.907, 18.006], [4.301, 2.058, 12.431], [1.867, 8.81, 14.828], [7.041, 2.628, 14.819], [3.484, 5.432, 14.354], [1.322, 7.04, 15.312], [8.29, 3.848, 18.858], [5.937, 2.324, 13.321], [4.739, 7.13, 12.275], [8.42, 1.738, 17.571], [1.808, 5.41, 19.012]]}, "structure_after_r2SCAN": {"cell_angstrom": [10.5, 10.5, 30.0], "elements": "Si O Si Si Si O O O O Si O O Si O O O O O Si O O Si O O Si Si O Si O Si O O O O Si O O Si O Si O O O Si Si O Si Si Si O Si O O O Si O O O O O O O O Si O O O O O Si O O Hf O Hf O O O O O O Hf O O O Hf Hf O Hf O O Hf Hf Hf O O Hf O Hf O O Hf Hf Hf O Hf O O O Hf O O Hf Hf Hf O O O O O O Hf O O Hf O O O O O O O O O O Hf O O Hf Hf O O O O O O O Nb O O Te O O Nb O O O O O O Nb Te Nb Nb O O O O O O Nb", "tags": "000010011100010000011100110110011101101110000110110000111001101111001000221212122212212122222111211121122122221122122121122111222221111112111111111111111111111111111111111", "positions_angstrom": [[8.664, 9.329, 6.335], [10.185, 8.838, 6.274], [7.684, 6.596, 6.188], [7.259, 2.282, 8.614], [7.993, 9.01, 11.62], [2.057, 10.131, 6.256], [5.978, 1.662, 7.821], [2.686, 5.73, 11.448], [6.562, 9.498, 12.23], [2.738, 2.338, 9.216], [9.453, 3.037, 5.342], [3.985, 9.291, 7.732], [4.941, 5.082, 6.362], [10.355, 0.11, 9.423], [10.035, 4.465, 7.591], [1.264, 8.725, 8.32], [8.048, 9.364, 7.855], [1.68, 3.224, 8.388], [7.469, 8.053, 8.655], [4.259, 0.212, 12.773], [3.68, 7.328, 9.725], [1.0, 2.376, 11.89], [6.226, 5.941, 5.845], [8.746, 0.332, 5.725], [5.234, 4.322, 9.252], [4.078, 6.406, 10.988], [8.416, 2.32, 7.499], [9.34, 0.873, 10.402], [4.104, 3.178, 9.435], [5.539, 1.998, 6.275], [4.389, 0.881, 6.004], [0.276, 6.325, 12.384], [0.191, 8.292, 10.67], [7.95, 1.421, 9.786], [3.386, 0.126, 7.046], [2.23, 2.163, 10.792], [0.526, 5.03, 10.024], [2.026, 5.938, 6.209], [8.871, 10.354, 11.562], [5.3, 10.241, 11.541], [6.729, 3.696, 9.196], [6.88, 1.986, 5.352], [7.811, 8.13, 5.587], [4.512, 8.522, 9.033], [0.859, 4.606, 8.505], [10.108, 2.091, 11.157], [1.148, 5.294, 11.489], [1.22, 8.806, 6.699], [1.58, 1.644, 14.909], [5.125, 5.234, 10.57], [9.922, 4.499, 5.962], [8.8, 5.603, 5.566], [1.813, 5.718, 7.81], [5.887, 7.891, 8.514], [10.455, 7.916, 12.2], [1.081, 3.93, 12.348], [5.426, 1.334, 10.97], [4.932, 5.23, 7.965], [3.539, 5.602, 5.743], [2.27, 9.942, 10.528], [1.213, 1.599, 13.289], [0.9, 5.006, 5.445], [4.957, 9.501, 10.216], [1.02, 9.44, 9.769], [7.821, 8.216, 10.219], [8.858, 8.04, 12.604], [4.967, 3.49, 6.051], [1.839, 7.519, 5.956], [0.843, 8.779, 13.258], [8.409, 1.913, 5.928], [7.998, 6.759, 7.803], [3.024, 1.074, 8.289], [6.407, 5.12, 23.01], [7.519, 3.37, 22.719], [9.245, -0.021, 16.42], [10.24, 10.367, 22.522], [0.765, 8.603, 20.888], [7.849, 1.62, 24.533], [0.816, 1.614, 20.886], [5.04, 1.617, 24.485], [10.239, 3.362, 22.517], [3.743, 10.367, 24.108], [3.255, 1.892, 17.575], [2.27, 10.366, 22.716], [7.52, 10.372, 22.72], [4.634, 6.81, 17.666], [1.155, 1.617, 22.998], [5.256, 7.259, 15.861], [1.157, 8.617, 23.001], [2.598, 8.618, 24.531], [2.598, 1.62, 24.524], [8.995, 3.367, 24.106], [1.157, 5.116, 22.999], [4.873, 3.147, 20.512], [3.624, 1.644, 20.59], [3.244, 6.564, 19.194], [6.408, 8.621, 23.008], [9.701, 9.796, 18.406], [7.788, 8.632, 18.546], [1.565, 10.34, 19.014], [4.991, 10.37, 22.525], [9.904, 7.016, 20.417], [9.882, 3.316, 17.018], [8.994, 10.369, 24.108], [7.851, 5.118, 24.535], [4.439, 3.378, 17.168], [10.292, 1.618, 24.478], [5.041, 5.118, 24.484], [2.269, 6.867, 22.717], [6.404, 1.62, 23.008], [8.342, 3.648, 13.482], [2.262, 0.185, 15.105], [3.743, 6.866, 24.109], [3.741, 3.367, 24.108], [10.259, 10.294, 20.414], [10.238, 6.866, 22.518], [5.041, 8.617, 24.481], [8.875, 5.211, 20.714], [2.598, 5.117, 24.53], [5.737, 2.687, 18.629], [7.953, 9.062, 16.618], [8.997, 6.867, 24.109], [7.851, 8.623, 24.535], [6.425, 1.888, 20.855], [9.841, 3.394, 20.421], [2.445, 3.0, 15.177], [4.99, 6.867, 22.524], [10.293, 5.115, 24.474], [4.99, 3.367, 22.526], [2.27, 3.369, 22.713], [10.293, 8.612, 24.477], [6.11, 4.888, 20.744], [8.72, 8.709, 20.471], [0.741, 7.165, 18.71], [8.885, 1.529, 20.271], [7.239, 5.384, 19.206], [0.944, 5.093, 20.54], [7.519, 6.871, 22.725], [2.247, 1.761, 19.266], [1.856, 5.035, 15.442], [0.479, 2.922, 18.757], [8.656, 6.776, 18.718], [0.862, 4.882, 17.331], [6.155, 7.432, 18.801], [6.829, -0.064, 18.879], [3.633, 8.249, 14.163], [0.237, 1.703, 15.922], [7.325, 1.65, 19.106], [3.286, 5.155, 16.973], [2.904, 8.385, 17.19], [8.608, 5.215, 14.474], [8.069, 4.049, 15.976], [0.446, 9.223, 16.254], [4.963, 6.602, 14.12], [6.618, 5.602, 14.149], [10.398, 4.375, 15.172], [5.683, 5.074, 17.846], [3.199, 3.854, 19.317], [5.723, 2.664, 15.84], [8.086, 0.981, 14.918], [1.286, 8.798, 17.913], [4.39, 2.082, 12.365], [2.02, 8.751, 14.737], [7.192, 2.535, 14.711], [3.667, 5.357, 14.305], [1.486, 6.972, 15.258], [8.429, 3.706, 18.753], [6.027, 2.357, 13.231], [4.837, 7.106, 12.23], [8.584, 1.608, 17.452], [1.98, 5.302, 18.903]]}, "run_times": ["melt and quench of 2 cells with the learned potential PET-MAD, 64 runs (171 atoms): 3,088 to 7,959 s each on 4 vCPUs (AMD EPYC, Intel Xeon).", "r²SCAN relaxation, 128 runs (171 atoms): 127 to 1,144 s each on 16 vCPUs (AMD EPYC, Intel Xeon).", "HSE06 single point, 4 runs (171 atoms): 452 to 833 s each on 16 vCPUs (AMD EPYC, Intel Xeon)."]}